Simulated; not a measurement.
{"title": "On amorphous SiO₂ with 1.4 free OH per nm², one Si atom takes 1 dmae", "sort": "removal by an acid", "process": "A model of a step in thermal atomic layer etching. Materials and reagents are varied systematically, so this pair needn't be a known or workable etch.", "surface": "amorphous SiO₂ with 1.4 free OH per nm². The reacting atom is one of the top Si atoms, chosen for its low coordination. It starts with 4 O as neighbours.", "notation": "Each energy is that of its equation's right side less the left, so it's negative where energy is released. What isn't in square brackets is a gas. dmae is 2-dimethylaminoethoxide.", "series": [{"series": "On oxides, a metal atom takes 1 dmae", "what_changes": "the surface", "here": "amorphous SiO₂ with 1.4 free OH per nm²"}, {"series": "On amorphous SiO₂ with 1.4 free OH per nm², one Si atom takes 1 of an anionic ligand", "what_changes": "the ligand", "here": "dmae"}, {"series": "On amorphous SiO₂ with 1.4 free OH per nm², one Si atom takes one dmae after another", "what_changes": "their number", "here": 1}], "method": {"slab": "The slab was cut from a glass that the learned potential PET-MAD-S 1.6 quenched from the melt, and that r²SCAN+rVV10 relaxed to zero stress. Its lower part is held, and the cut bonds there are capped with H or OH. That potential chose which silanols to condense, and annealed the top, and r²SCAN+rVV10 then chose among several forms. For this record DFT relaxed all but the 34 held atoms of the slab's 95 (Si₂₉H₈O₅₈), in a periodic cell of 12.05 by 12.04 Å at 91° (1.45 nm²) that is 30 Å high.", "dft": "Plane-wave PAW DFT in our DFT code, with a cutoff of 570 eV (around which the plane waves fade out), the Γ point alone, Gaussian smearing of 0.02 eV and a dipole correction. Each gas is one molecule in a box, at the same cutoff. Structures were converged on r²SCAN+rVV10's own forces, to 0.03 eV/Å unless a doubt says otherwise, by our optimiser, in which a learned potential only chooses the next point. Each energy is then a single point with a search for lower electronic states, magnetic ones included. The values in HSE06-D3(BJ), rev-vdW-DF2, RPBE and ωB97M-V are such single points on r²SCAN+rVV10's structures, and not those methods' own minima or saddles. RPBE has no dispersion term, so can put a state that dispersion binds, as it does a large adsorbed molecule, far too high.", "search": "Each changed surface was searched with the potential PET-MAD-S 1.6, learned from r²SCAN without spin, with D3(BJ) added, in 528 relaxations from random starts, short hot dynamics, ligands placed anew, hops of anions and hops of protons. Only forms in which every ligand is whole and bonded to the reacting atom, and no other metal atom has moved by over 1.6 Å, were counted. None was counted in which a bridge between two other Si has opened. Those counts include a deeper search, from new starts and with more moves of anions, for the surface with 1 dmae on its Si atom and 1 H on its O atoms. For the surface with 1 dmae on its Si atom and 1 H on its O atoms, DFT also relaxed a form that was found from another start. Molecules' shapes and spins were searched with the learned potential OrbMol-v2. DFT relaxed the lowest one or few of each, and its own lowest is given. A lower form may exist."}, "known_errors": ["This sort missed our check against whether acetylacetone etches oxide powders continuously, a little or not at all, which tests only an order. Over 9 cases, the energy of an atom's whole removal from one flat face in r²SCAN+rVV10 put 7 of 20 like pairs (35%) in the measured order, where the mark was 75% and chance gives 50%. So these energies alone don't tell which oxides an acid etches. No other acid was tested. Split afterwards, 4 of 6 pairs of one valence were right, but only 3 of the other 14. The likely reason is that these energies lack the entropy of the gas that is used up, and so favour a metal that takes more ligands.", "A search with twice the effort and another seed led DFT to a form of one of the changed surfaces over 0.1 eV lower in 11 of 46 repeated cases (by up to 1.33 eV). Those repeats were made without any deeper search. On halides, slabs with 1.5 to 2.1 times the atoms changed 12 cases' energies by 0.076 eV on average (2.1% of their mean size), and by at most 0.22. VASP, on the same structures and where it found the same total moments, changed 26 cases' energies by 0.035 eV on average (1.3% of their mean size), and by at most 0.18. A finer k-mesh changed 24 cases' energies by 0.007 eV on average (0.2% of their mean size), and by at most 0.08.", "With two or more ligands on the atom, one search alone can miss a far lower form. ", "Molecules and crystals passed our check of the changes between like cases, against measured or tabulated enthalpies, which include the vibrations that these energies lack. r²SCAN+rVV10's mean errors, with their shares of the enthalpies' mean size, were 0.17 eV (5%) for 19 sublimations of halides, 0.10 eV (9%) for 13 gaseous dimers and adducts, 0.31 eV (33%) for 9 gas reactions that each exchange two to four F for Cl (half of it from InF₃ alone) and 0.33 eV (35%) for 4 reactions that form gaseous acetylacetonates. In the first two groups its values mostly lie above the enthalpies. On r²SCAN+rVV10's structures the four shares were 4, 8, 50 and 52% in HSE06-D3(BJ); 11, 10, 39 and 46% in rev-vdW-DF2; 43, 42, 41 and 53% in RPBE; 4, 5, 35 and 24% in ωB97M-V.", "Energies are electronic ones, extrapolated to no smearing, with no zero-point, thermal or entropy terms and no spin–orbit coupling. They hold for this slab and coverage, and the slab's size wasn't varied for this case.", "These are differences between minima. No barrier was calculated, nor any decomposition of the ligands, and each gas is the one written molecule, though some would condense or form larger ones."], "doubts": ["This is one patch of 1.5 nm² of one glass, whose sites differ from each other and from other patches'. It has strained small rings, and hollows about 5 Å deep. Its two silanols are a vicinal pair, with no hydrogen bond. One top Si is strongly flattened, and may be unusually reactive.", "The reacting Si is in a strained three-membered ring, so it's probably more reactive than most of a silica surface."], "values": [{"quantity": "energy to take up the last ligand from its acid", "definition": "[the starting surface] + Hdmae → [the surface with 1 dmae on its Si atom and 1 H on its O atoms]", "eV": {"r²SCAN+rVV10": -3.11, "HSE06-D3(BJ)": -3.06, "rev-vdW-DF2": -2.77, "RPBE": -1.23, "ωB97M-V": -3.11}, "agreement": "The 4 methods with dispersion agree on the sign, and span 0.34 eV, or 11% of r²SCAN+rVV10's value. RPBE, without dispersion, has the same sign as r²SCAN+rVV10."}], "states": {"about": "All of these are r²SCAN+rVV10's, unless a key names another method. An atom's number is its place in the cell, and a bonded neighbour is any atom within about 1.3 times the sum of the covalent radii. A slab's gap and edges are those of the whole thin slab at its k-points, surface states and underside included, so they aren't the material's own. The dipole is the whole cell's, and is positive where its positive end is on top. Numbers differ from state to state. Positions are those of the reacting atom, its ligands and their bonded neighbours, or of the atoms around a vacancy, with the vacuum along +z.", "each": [{"state": "the starting surface", "formula": "Si₂₉H₈O₅₈", "bonded_neighbours_Å": {"Si79": "O94 1.62, O70 1.62, O68 1.65, O80 1.67"}, "bonds_that_tie_it_to_the_surface_Å": {"Si79": [1.62, 1.65, 1.67]}, "bader_charges_e": {"Si79": 3.34}, "gap_eV": {"r²SCAN+rVV10": 5.78, "HSE06-D3(BJ)": 6.88}, "band_edges_from_the_vacuum_eV": {"r²SCAN+rVV10": {"highest_filled": -7.85, "lowest_empty": -2.07}, "HSE06-D3(BJ)": {"highest_filled": -8.77, "lowest_empty": -1.89}}, "dipole_e_Å": -0.31, "positions_Å": "O68 11.74 6.12 13.35; O70 9.80 6.16 15.10; Si79 11.40 6.35 14.95; O80 12.15 7.78 15.38; O94 12.05 5.18 15.87"}, {"state": "the surface with 1 dmae on its Si atom and 1 H on its O atoms", "formula": "Si₂₉C₄H₁₉NO₅₉", "other_starts_relaxed_by_dft_lie_higher_by_eV": [0.08, 0.09, 0.09], "bonded_neighbours_Å": {"Si79": "O70 1.61, O97 1.62, O68 1.63, O94 1.64", "H96": "O94 0.97"}, "bonds_that_tie_it_to_the_surface_Å": {"Si79": [1.61, 1.63]}, "ligands'_bonds_to_metal_atoms_Å": ["dmae: O97–Si79 1.62, N100–Si71 1.98"], "rise_from_its_starting_place_Å": -0.12, "bader_charges_e": {"Si79": 3.34, "O97": -1.42, "N100": -1.2, "sum over the ligands": -0.76}, "gap_eV": {"r²SCAN+rVV10": 5.73, "HSE06-D3(BJ)": 6.77}, "band_edges_from_the_vacuum_eV": {"r²SCAN+rVV10": {"highest_filled": -6.86, "lowest_empty": -1.13}, "HSE06-D3(BJ)": {"highest_filled": -7.75, "lowest_empty": -0.98}}, "dipole_e_Å": 0.27, "positions_Å": "O68 11.69 5.89 13.42; O70 9.59 4.77 14.60; Si71 9.46 0.59 14.40; Si79 11.07 5.37 14.83; O94 10.93 6.63 15.87; H96 10.02 6.92 15.99; O97 12.01 4.27 15.57; C98 12.04 2.85 15.51; C99 10.87 2.29 16.34; N100 10.49 0.84 16.08; C101 11.73 0.02 16.17; C102 9.58 0.41 17.18; H103 13.00 2.55 15.92; H104 11.97 2.50 14.48; H105 9.99 2.88 16.16; H106 11.13 2.34 17.40; H107 12.24 0.26 17.11; H108 12.39 0.25 15.33; H109 11.49 -1.04 16.15; H110 10.11 0.49 18.13; H111 8.70 1.05 17.18; H112 9.29 -0.62 17.01"}, {"state": "Hdmae", "formula": "C₄H₁₁NO", "bonded_neighbours_Å": {"H1": "O2 0.97"}, "bader_charges_e": {"H1": 0.57, "O2": -1.14, "N5": -1.05}}]}, "run_times": ["r²SCAN+rVV10 relaxation in our DFT code, with the learned potential PET-MAD choosing the steps, 5 runs (95 to 112 atoms): 60 to 269 s each on 16 vCPUs (AMD EPYC, Intel Xeon).", "r²SCAN+rVV10 single point in our DFT code, with a search for lower electronic states, 5 runs (95 to 112 atoms): 64 to 130 s each on 16 vCPUs (AMD EPYC, Intel Xeon).", "search for low forms with the learned potential PET-MAD and D3(BJ), 5 runs (95 to 112 atoms): 1,927 to 6,068 s each on 16 vCPUs (AMD EPYC, Intel Xeon).", "rev-vdW-DF2 single point in our DFT code, with a search for lower electronic states, 2 runs (95 to 112 atoms): 82 to 98 s each on 16 vCPUs (AMD EPYC, Intel Xeon).", "RPBE single point in our DFT code, with a search for lower electronic states, 2 runs (95 to 112 atoms): 34 to 104 s each on 16 vCPUs (AMD EPYC, Intel Xeon).", "HSE06-D3(BJ) single point in our DFT code, with a search for lower electronic states (95 atoms): 17 s on one H200.", "ωB97M-V single point in our DFT code, with a search for lower electronic states (95 atoms): 24 s on one H200.", "HSE06-D3(BJ) single point in our DFT code, with a search for lower electronic states (112 atoms): 14 s on one H100.", "ωB97M-V single point in our DFT code, with a search for lower electronic states (112 atoms): 28 s on one H100.", "search for a molecule's low forms with the learned potential OrbMol-v2 (17 atoms): 43 s on 8 vCPUs (AMD EPYC).", "r²SCAN+rVV10 relaxation of a molecule in our DFT code, with the learned potential OrbMol-v2 choosing the steps (17 atoms): 22 s on 16 vCPUs (AMD EPYC).", "r²SCAN+rVV10 single point of a molecule in our DFT code, with a search for lower electronic states (17 atoms): 51 s on 8 vCPUs (AMD EPYC).", "rev-vdW-DF2 single point of a molecule in our DFT code, with a search for lower electronic states (17 atoms): 31 s on 8 vCPUs (AMD EPYC).", "RPBE single point of a molecule in our DFT code, with a search for lower electronic states (17 atoms): 18 s on 8 vCPUs (AMD EPYC).", "HSE06-D3(BJ) single point of a molecule in our DFT code, with a search for lower electronic states (17 atoms): 17 s on one H200.", "ωB97M-V single point of a molecule in our DFT code, with a search for lower electronic states (17 atoms): 19 s on one H200."]}